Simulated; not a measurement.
{"material": "amorphous SiO₂/largely crystalline HfO₂ with an oxide layer of 75% Sr and 25% Sc", "family": "dipole layers between amorphous silica and largely crystalline hafnia", "design": {"dopant": "Sc", "codopant": "Sr", "share": 75}, "added_cations_1e14_per_cm2": {"Sc": 1.81, "Sr": 5.44}, "method": "Learned potentials made this structure. NEP89 quenched the two films, and PET-MAD relaxed them, and then, with every mass set to 25 u, melted the middle of the stack at 5000 K, held it at 3200 K for 4.5 ps, cooled it to 1400 K in 9 ps and then to 100 K, and relaxed it. r²SCAN at 500 eV (PAW, Γ point, dipole correction) then relaxed it for up to 12 steps, towards 0.12 eV/Å. Atoms tagged 0 stayed where the potentials put them, and those tagged 2 moved as one body. The undoped stacks' and crystalline oxides' values were calculated beforehand in the DFT code, with the same PAW files. A threshold shift is the vacuum step of a blank, which is the same stack with a layer of HfO₂, less this stack's.", "check_against_measurements": "This method missed its check: for six elements, differences between mean shifts were 0.32 V off, where 0.25 was allowed and predicting no change gives 0.44. That supports a large change's direction, and not its size. The other quantities are unchecked. Measured with Sc alone, in other stacks: −0.05 V for a whole film of its oxide, with fixed charge taken out (Adachi et al., ECS Transactions 11(4), 157, 2007). Measured with Sr alone, in other stacks: the most negative of five caps of unknown dose (Kirsch et al., Applied Physics Letters, 2008), whose shifts were 0.25 to 0.6 V in size (Sivasubramani et al., VLSI Symposium 2007).", "limits": "There is no silicon channel, gate metal or fixed charge, and the layer was put at the interface by hand. The potentials have no explicit long-range electrostatics. PET-MAD's energies favour large dipoles more than r²SCAN's do, so it probably exaggerates differences between layers. The slab's free faces can set its gap. The melt's height is fixed by an assumed volume for each oxide, which the added thickness mostly repeats.", "note": "This is one small glass. Its step scatters from glass to glass by 0.6 to 1.2 V, depending on the layer, so only the mean of many is a prediction. A state's shares are as the DFT code divides it among the atoms, and another division would give other shares.", "zero_of_the_shifts": "The blank only adds HfO₂ to HfO₂, which should shift nothing, yet its vacuum step lies 0.26 ± 0.05 V from that of the stack with no layer, for an unknown cause. So the zero of these shifts is unsure by about that much, and those from the blank were mostly more negative than the measured ones.", "threshold_shift_of_all_cells_V": {"mean": -0.955, "standard_error": 0.077, "cells": 127, "mean_from_the_stack_with_no_layer": -0.691}, "r2SCAN": {"vacuum_step_hafnia_less_silica_eV": -0.374, "slab_gap_eV": 3.534, "highest_filled_state_shares": {"O": 0.96, "Si": 0.0, "Hf": 0.04, "Sr": 0.0, "Sc": 0.0}, "lowest_empty_state_shares": {"O": 0.33, "Si": 0.0, "Hf": 0.27, "Sr": 0.02, "Sc": 0.38}, "threshold_shift_V": -1.315, "largest_force_left_eV_per_angstrom": 0.065, "dopants": {"Sc": {"effective_coordination_number": 4.89, "oxygen_bond_angstrom": 2.062, "share_of_its_oxygens_on_Si": 0.27, "share_of_its_oxygens_on_Hf": 0.73}, "Sr": {"effective_coordination_number": 4.64, "oxygen_bond_angstrom": 2.506, "share_of_its_oxygens_on_Si": 0.48, "share_of_its_oxygens_on_Hf": 0.66}}, "Si_O_Si_bridges": 41, "oxygens_on_one_Si": 14, "O_O_bonds": 0}, "structure_from_the_learned_potentials": {"cell_angstrom": [10.5, 10.5, 29.0], "elements": "O O O O O O O O O Si O O Si Si O Si Si Si O O O O O O O Si O O O O O Si O O O O O O O O O O Si Si Si O Si O O O Si O O O Si Si O O Si Si Si O Si O Si Si O O Si O Si Si O Hf O O O O O O O Hf Hf O O O Hf Hf O Hf O O O Hf Hf O Hf O O O Hf O O O O O O Hf O O O O Hf O O Hf O Hf Hf O O O O Hf O Hf O O O O O Hf O Hf Hf O Hf Hf O Hf O Hf O O Sr Sr Sc O O O Sc Sr Sr O O Sr Sr O O O O", "tags": "10010001001010111010110111011000110111100011001000000010111011111011000022212112122111212112221111111212121121222111112212211211122222122122212211111111111111111", "positions_angstrom": [[4.396, 3.006, 8.281], [7.977, 2.748, 6.865], [0.426, 9.484, 7.448], [0.494, 1.388, 16.202], [2.584, 2.646, 5.738], [4.185, 0.449, 6.199], [9.515, 9.741, 5.261], [1.786, 5.783, 9.981], [2.039, 4.202, 7.764], [7.746, 1.691, 8.061], [0.93, 0.026, 11.372], [6.371, 1.012, 7.604], [3.235, 1.994, 8.977], [0.568, 9.525, 5.821], [4.055, 1.959, 12.525], [5.053, 4.273, 9.082], [2.006, 6.391, 11.494], [9.56, 9.828, 8.235], [4.838, 9.048, 10.734], [1.297, 8.131, 5.324], [8.358, 6.334, 10.101], [4.169, 0.779, 9.558], [8.597, 4.931, 5.624], [7.401, 1.584, 15.088], [7.598, 2.228, 9.592], [3.696, 3.2, 16.759], [0.085, 3.268, 6.236], [8.236, 4.187, 11.42], [3.606, 6.502, 11.901], [8.351, 9.051, 7.48], [9.152, 0.88, 8.065], [5.559, 10.349, 6.857], [9.784, 9.817, 15.127], [8.391, 6.603, 12.746], [2.138, 6.81, 7.499], [2.327, 2.697, 10.042], [10.061, 9.261, 9.706], [6.662, 2.299, 12.065], [1.359, 5.439, 12.617], [9.245, 4.48, 8.208], [2.243, 1.184, 7.89], [7.773, 6.522, 7.575], [7.814, 5.737, 11.54], [1.132, 9.196, 10.387], [9.147, 3.828, 6.699], [1.614, 5.299, 5.441], [5.148, 3.019, 12.071], [8.038, 7.598, 5.238], [1.598, 0.23, 5.488], [6.657, 4.666, 8.834], [1.607, 3.85, 6.246], [4.051, 5.562, 8.758], [10.165, 6.702, 6.604], [6.602, 9.758, 5.717], [7.947, 2.621, 11.122], [1.216, 6.734, 6.164], [0.277, 1.205, 13.54], [5.314, 3.478, 16.836], [4.159, 9.664, 9.438], [2.69, 1.112, 6.321], [4.981, 5.976, 12.62], [1.328, 7.911, 11.383], [10.105, 0.593, 12.155], [2.491, 9.28, 9.49], [0.523, 0.383, 14.968], [8.066, 5.465, 8.755], [5.01, 3.739, 10.614], [9.383, 1.89, 11.467], [8.619, 6.443, 6.202], [5.19, 9.317, 8.089], [2.451, 5.576, 8.512], [8.099, 9.102, 5.868], [5.56, 3.946, 21.945], [4.09, 7.447, 23.332], [2.795, 2.2, 23.707], [0.678, 6.808, 17.092], [5.237, 9.197, 23.758], [6.102, 7.599, 17.934], [3.105, 4.385, 15.821], [8.09, 3.948, 21.755], [6.731, 2.212, 20.148], [6.677, 5.697, 22.235], [1.426, 2.2, 22.232], [9.099, 6.726, 15.801], [7.434, 8.745, 15.467], [3.264, 3.493, 18.363], [1.427, 9.199, 22.23], [7.197, 3.341, 16.124], [10.488, 2.197, 23.759], [7.666, 0.545, 19.293], [3.415, 1.681, 16.326], [2.796, 9.202, 23.704], [2.794, 5.703, 23.706], [4.09, 0.447, 23.335], [1.55, 4.038, 19.255], [9.242, 3.879, 16.081], [7.734, 3.901, 19.515], [6.382, 9.776, 13.081], [0.788, 4.099, 17.438], [5.37, 6.875, 13.906], [7.777, 10.351, 14.219], [2.84, 7.449, 21.747], [3.203, 8.251, 17.574], [5.235, 5.696, 23.757], [1.435, 2.191, 20.099], [8.045, 5.7, 23.711], [2.672, 0.385, 18.511], [6.156, 9.36, 17.054], [0.31, 3.949, 21.945], [1.264, 8.994, 20.152], [0.311, 7.449, 21.944], [10.489, 9.198, 23.758], [9.341, 7.448, 23.337], [5.856, 0.347, 18.309], [9.657, 1.02, 19.015], [9.546, 5.444, 17.442], [1.617, 5.935, 19.797], [1.667, 7.69, 18.606], [4.089, 3.946, 23.335], [8.09, 0.448, 21.753], [0.628, 9.379, 17.698], [8.046, 2.2, 23.712], [8.092, 7.447, 21.753], [2.974, 10.22, 16.646], [6.781, 5.62, 20.151], [6.678, 2.199, 22.237], [7.019, 9.245, 20.13], [9.68, 4.135, 19.214], [8.145, 9.697, 17.722], [2.84, 0.449, 21.749], [5.562, 0.449, 21.945], [9.343, 0.447, 23.336], [0.312, 0.448, 21.941], [1.425, 5.7, 22.231], [7.384, 7.396, 19.473], [5.237, 2.197, 23.762], [6.678, 9.198, 22.235], [0.95, 0.278, 19.422], [5.564, 7.447, 21.944], [9.34, 3.948, 23.339], [8.046, 9.201, 23.71], [9.504, 8.519, 16.771], [2.838, 3.949, 21.751], [10.487, 5.699, 23.76], [4.892, 5.977, 16.348], [7.146, 8.739, 11.079], [9.91, 2.467, 17.426], [4.687, 9.711, 15.77], [8.945, 10.056, 12.497], [6.214, 6.124, 11.499], [7.483, 6.756, 14.517], [4.082, 10.025, 13.034], [1.046, 5.225, 15.05], [4.955, 4.376, 13.009], [7.574, 5.008, 17.811], [1.854, 3.015, 12.142], [4.25, 1.604, 19.762], [9.107, 7.259, 18.532], [1.933, 10.087, 14.887], [7.88, 2.398, 17.913], [6.886, 5.026, 15.122]]}, "structure_after_r2SCAN": {"cell_angstrom": [10.5, 10.5, 29.0], "elements": "O O O O O O O O O Si O O Si Si O Si Si Si O O O O O O O Si O O O O O Si O O O O O O O O O O Si Si Si O Si O O O Si O O O Si Si O O Si Si Si O Si O Si Si O O Si O Si Si O Hf O O O O O O O Hf Hf O O O Hf Hf O Hf O O O Hf Hf O Hf O O O Hf O O O O O O Hf O O O O Hf O O Hf O Hf Hf O O O O Hf O Hf O O O O O Hf O Hf Hf O Hf Hf O Hf O Hf O O Sr Sr Sc O O O Sc Sr Sr O O Sr Sr O O O O", "tags": "10010001001010111010110111011000110111100011001000000010111011111011000022212112122111212112221111111212121121222111112212211211122222122122212211111111111111111", "positions_angstrom": [[4.391, 3.002, 8.272], [7.977, 2.748, 6.865], [0.426, 9.484, 7.448], [0.527, 1.264, 16.163], [2.584, 2.646, 5.738], [4.185, 0.449, 6.199], [9.515, 9.741, 5.261], [1.763, 5.786, 9.956], [2.039, 4.202, 7.764], [7.746, 1.691, 8.061], [0.958, 0.029, 11.318], [6.371, 1.012, 7.604], [3.238, 1.992, 8.982], [0.568, 9.525, 5.821], [4.123, 1.892, 12.486], [5.053, 4.267, 9.074], [2.001, 6.378, 11.464], [9.56, 9.828, 8.235], [4.828, 9.033, 10.72], [1.297, 8.131, 5.324], [8.352, 6.351, 10.086], [4.166, 0.767, 9.542], [8.597, 4.931, 5.624], [7.404, 1.495, 15.013], [7.6, 2.215, 9.592], [3.667, 3.126, 16.623], [0.085, 3.268, 6.236], [8.291, 4.198, 11.376], [3.606, 6.474, 11.848], [8.351, 9.051, 7.48], [9.152, 0.88, 8.065], [5.559, 10.349, 6.857], [9.804, 9.722, 15.03], [8.414, 6.613, 12.714], [2.138, 6.81, 7.499], [2.353, 2.702, 10.06], [10.065, 9.243, 9.692], [6.714, 2.327, 12.072], [1.36, 5.412, 12.57], [9.245, 4.48, 8.208], [2.243, 1.184, 7.89], [7.773, 6.522, 7.575], [7.833, 5.735, 11.525], [1.143, 9.182, 10.362], [9.147, 3.828, 6.699], [1.614, 5.299, 5.441], [5.18, 2.991, 12.048], [8.038, 7.598, 5.238], [1.598, 0.23, 5.488], [6.657, 4.666, 8.834], [1.607, 3.85, 6.246], [4.051, 5.562, 8.758], [10.165, 6.702, 6.604], [6.602, 9.758, 5.717], [7.986, 2.632, 11.109], [1.216, 6.734, 6.164], [0.295, 1.164, 13.505], [5.284, 3.398, 16.714], [4.152, 9.653, 9.429], [2.69, 1.112, 6.321], [4.963, 5.942, 12.594], [1.336, 7.903, 11.364], [10.133, 0.585, 12.105], [2.492, 9.261, 9.452], [0.539, 0.289, 14.903], [8.066, 5.465, 8.755], [5.043, 3.71, 10.594], [9.416, 1.896, 11.442], [8.619, 6.443, 6.202], [5.19, 9.317, 8.089], [2.451, 5.576, 8.512], [8.099, 9.102, 5.868], [5.561, 3.874, 21.825], [4.091, 7.374, 23.212], [2.796, 2.127, 23.587], [0.64, 6.77, 16.996], [5.238, 9.124, 23.638], [6.111, 7.543, 17.827], [3.079, 4.316, 15.688], [8.091, 3.876, 21.635], [6.722, 2.146, 20.03], [6.678, 5.624, 22.116], [1.427, 2.127, 22.112], [9.078, 6.644, 15.712], [7.445, 8.686, 15.373], [3.22, 3.417, 18.221], [1.428, 9.126, 22.11], [7.18, 3.267, 16.026], [10.489, 2.124, 23.639], [7.669, 0.479, 19.189], [3.389, 1.61, 16.17], [2.796, 9.129, 23.585], [2.795, 5.63, 23.586], [4.091, 0.374, 23.215], [1.519, 3.966, 19.146], [9.219, 3.781, 15.975], [7.732, 3.826, 19.409], [6.43, 9.705, 13.002], [0.766, 4.052, 17.324], [5.32, 6.834, 13.886], [7.818, 10.285, 14.138], [2.841, 7.376, 21.628], [3.184, 8.139, 17.447], [5.236, 5.623, 23.638], [1.436, 2.118, 19.972], [8.046, 5.627, 23.592], [2.694, 0.296, 18.408], [6.177, 9.302, 16.955], [0.311, 3.877, 21.826], [1.276, 8.929, 20.041], [0.312, 7.376, 21.825], [10.49, 9.126, 23.638], [9.342, 7.376, 23.218], [5.853, 0.284, 18.203], [9.653, 0.947, 18.926], [9.52, 5.364, 17.327], [1.604, 5.861, 19.681], [1.664, 7.618, 18.515], [4.09, 3.873, 23.216], [8.091, 0.376, 21.633], [0.619, 9.304, 17.615], [8.047, 2.128, 23.593], [8.093, 7.375, 21.634], [2.987, 10.148, 16.548], [6.785, 5.545, 20.032], [6.678, 2.126, 22.118], [7.01, 9.181, 20.018], [9.672, 4.047, 19.103], [8.16, 9.646, 17.618], [2.841, 0.376, 21.629], [5.563, 0.376, 21.826], [9.344, 0.374, 23.216], [0.312, 0.376, 21.822], [1.426, 5.627, 22.112], [7.372, 7.332, 19.385], [5.238, 2.125, 23.642], [6.679, 9.125, 22.115], [0.956, 0.206, 19.302], [5.565, 7.375, 21.824], [9.341, 3.875, 23.219], [8.047, 9.128, 23.59], [9.51, 8.436, 16.694], [2.838, 3.876, 21.631], [10.488, 5.626, 23.64], [4.873, 5.908, 16.302], [7.154, 8.716, 11.001], [9.894, 2.389, 17.321], [4.696, 9.641, 15.675], [8.979, 10.034, 12.407], [6.224, 6.076, 11.506], [7.457, 6.712, 14.468], [4.135, 9.969, 13.045], [1.043, 5.262, 14.971], [4.895, 4.341, 12.972], [7.551, 4.911, 17.689], [1.957, 2.976, 12.206], [4.246, 1.552, 19.652], [9.079, 7.178, 18.433], [1.938, 9.98, 14.793], [7.87, 2.318, 17.802], [6.873, 4.957, 15.02]]}, "run_times": ["melt and quench of 2 cells with the learned potential PET-MAD, 64 runs (161 atoms): 1,983 to 5,101 s each on 4 vCPUs (AMD EPYC, Intel Xeon).", "r²SCAN relaxation, 127 runs (161 atoms): 94 to 748 s each on 16 vCPUs (AMD EPYC, Intel Xeon).", "HSE06 single point, 4 runs (161 atoms): 388 to 964 s each on 16 vCPUs (AMD EPYC, Intel Xeon)."]}